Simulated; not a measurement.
{"material": "AlN with Y on 16.7% of the cation sites, with the dopants in quasi-random arrangement 4, stress-free", "series": ["AlN with 8 Y on cation sites, in a cell of 48 formula units, stress-free: the dopants' arrangement changes", "AlN with 8 X on cation sites, in a cell of 48 formula units, with the dopants in quasi-random arrangement 4, stress-free: the element X changes", "AlN with n Y on cation sites, in a cell of 48 formula units, with the dopants in quasi-random arrangement 4, stress-free: the number n changes"], "method": "Plane-wave PAW DFT in our DFT code, with static nuclei, in a neutral periodic cell of 48 formula units, Al40Y8N48. Structures were searched with the learned potential PET-MAD, which also proposed the steps, and relaxed on r²SCAN+rVV10's forces at the k-point (¼, ¼, ¼). Values in r²SCAN, PBEsol and LDA are each relaxed again in that functional, on its own lattice, and HSE06's are single points on the r²SCAN+rVV10 structures. Energies, gaps and charges are taken on four k-points that include Γ, after a search for lower electronic states, which also tries spin in the main method, and in the others if the gap is narrow. A gap is between the last filled and the first empty level there, a defect's included. The smooth cutoff is centred at 570 eV, or 510 eV in HSE06. The cell's size and c/a are free, and it keeps its hexagonal shape. The cations are in one fixed quasi-random arrangement. Coordinations are Hoppe's effective ones, with their weighted bond lengths. The dopants' and vacancies' sites aren't searched again in the reversed state, so it can differ in energy. Uniform reversal is a climbing elastic band on which the columns of atoms along c are held in step. The atoms are otherwise free. A barrier is its top over the starting state. That top wasn't tested for a second unstable direction, so a lower way may lie beside it. The polarisation is half the charge that a reversal moves along c, by Berry phases. Those phases, and the images' and the reversed state's energies, are at (¼, ¼, ¼). The steepest slope is the field along c at which the band's own path would run downhill throughout. Nothing is relaxed in a field, so it only estimates the intrinsic coercive field. Real films switch by nuclei and moving walls, at lower fields. The free path holds no atoms, and its barrier depends on the cell's size. It was searched with PET-MAD, on which its way between the saddles rests. The other methods have only the saddle that is highest in the main one.", "known_errors": ["The checks against measurements give mean differences, for r²SCAN+rVV10 unless another method is named. Our marks were set beforehand. A value's is in brackets, and changes between compositions or stresses have to be within 50% of their size, with 80% going the right way.", "The polarisation, against the remanent one of AlScN, AlBN, AlYN, AlGdN, GaScN and ZnMgO films: 7% off on 15 values (mark 10%); the changes are 37% off; 6 of 6 go the right way. This met our marks.", "The steepest slope of a uniform reversal's energy against its polarisation, in stress-free cells, against alloy films' coercive fields: 4.0 times as large on 9 values (mark 50%). This missed our marks. In clamped AlScN it's 6 times. Films switch by nuclei and moving walls.", "That slope's relative changes, against those of coercive fields: the changes are 39% off; 12 of 14 go the right way. This met our marks.", "Barriers have no measured values. Other dopants weren't checked, nor the effects of vacancies.", "VASP's r²SCAN+rVV10 differs by 1% on 6 barriers (of 228 meV per formula unit on average).", "In undoped crystals, on 24 barriers (of 409 meV per formula unit on average), the differences from the RPA are 3% for r²SCAN+rVV10, 4% for r²SCAN, 8% for PBEsol, 4% for LDA and 2% for HSE06.", "The free path is searched twice, the second time harder, and the lower sound one is kept. ", "Our DFT code warns that the Berry phases' mesh is coarse, but 2×2×4 k-points changed 7 polarisations by 0.2% at most.", "Another quasi-random arrangement of the dopants changed 12 uniform barriers by 4% on average, and 19 meV per formula unit at most."], "starting_state": {"r²SCAN+rVV10": {"a_A": 3.231, "c_A": 5.056, "c_over_a": 1.565, "mean_u": 0.3884, "least_and_most_buckling_of_a_column_A": [0.4, 0.65], "volume_per_cation_site_A3": 22.85, "by_element": {"Al": {"coordination": 3.9, "bond_A": 1.909, "bader_charge_e": 2.49}, "Y": {"coordination": 4.0, "bond_A": 2.2, "bader_charge_e": 1.97}, "N": {"coordination": 3.7, "bond_A": 1.925, "bader_charge_e": -2.4}}}, "gap_eV": {"r²SCAN+rVV10": 3.85, "HSE06": 4.61}}, "uniform_reversal": {"by the layered hexagonal structure": {"motion": "Each buckled layer flattens, and buckles the other way.", "barrier_meV_per_formula_unit": {"r²SCAN+rVV10": 200.5, "r²SCAN": 209.4, "PBEsol": 158.5, "LDA": 157.3, "HSE06": 195.2}, "polarisation_uC_per_cm2": {"r²SCAN+rVV10": 118.9, "r²SCAN": 118.8, "PBEsol": 117.7, "LDA": 119.3}, "steepest_slope_as_a_field_there_and_back_MV_per_cm": {"r²SCAN+rVV10": [24.6, 25.4], "r²SCAN": [25.6, 26.4], "PBEsol": [20.6, 21.3], "LDA": [21.0, 21.7]}, "reversed_state's_energy_meV_per_formula_unit": {"r²SCAN+rVV10": -4.9, "r²SCAN": -4.9, "PBEsol": -4.4, "LDA": -4.5}, "r²SCAN+rVV10": {"anions'_mean_travel_against_the_cations_A": 1.134, "effective_charge_of_an_anion_over_that_travel_e": -2.99, "images": {"charge_switched_uC_per_cm2": [0.0, 8.0, 18.8, 33.7, 54.6, 83.1, 119.2, 156.8, 185.0, 205.6, 220.0, 230.1, 237.7], "energy_meV_per_formula_unit": [0.0, 12.9, 48.5, 99.3, 153.5, 191.2, 200.4, 189.2, 148.8, 92.8, 41.8, 7.6, -4.9], "largest_force_left_eV_per_A": 0.03}}, "top": {"r²SCAN+rVV10": {"a_A": 3.404, "c_A": 4.342, "c_over_a": 1.276, "mean_u": 0.5007, "least_and_most_buckling_of_a_column_A": [-0.01, 0.01], "volume_per_cation_site_A3": 21.79, "by_element": {"Al": {"coordination": 4.4, "bond_A": 1.961, "bader_charge_e": 2.51}, "Y": {"coordination": 4.8, "bond_A": 2.221, "bader_charge_e": 1.95}, "N": {"coordination": 4.2, "bond_A": 1.982, "bader_charge_e": -2.42}}}, "gap_eV": {"r²SCAN+rVV10": 2.57, "HSE06": 3.32}}}}, "lowest_free_path_found": {"search": "PET-MAD relaxed 10 paths, towards 1 reversed state. The one that was kept, by its r²SCAN+rVV10 top, began as the route by the layered hexagonal structure, taken by single columns. It has 21 high summits in PET-MAD, of which r²SCAN+rVV10 refined 1.", "barrier_meV_per_formula_unit": {"r²SCAN+rVV10": 56.0, "r²SCAN": 53.0, "PBEsol": 55.4, "LDA": 57.8, "HSE06": 52.7}, "r²SCAN+rVV10": {"barrier_eV_per_cell": 2.69, "barrier_over_the_lowest_uniform_one": 0.28, "columns_at_the_top": {"under a fifth of the way": 8, "on their way": 1, "over four fifths of the way": 15}}, "top": {"r²SCAN+rVV10": {"a_A": 3.236, "c_A": 5.114, "c_over_a": 1.58, "mean_u": 0.5358, "least_and_most_buckling_of_a_column_A": [-0.69, 0.69], "volume_per_cation_site_A3": 23.19, "by_element": {"Al": {"coordination": 3.9, "bond_A": 1.903, "bader_charge_e": 2.49}, "Y": {"coordination": 4.2, "bond_A": 2.219, "bader_charge_e": 1.98}, "N": {"coordination": 3.6, "bond_A": 1.919, "bader_charge_e": -2.41}}}, "gap_eV": {"r²SCAN+rVV10": 3.53, "HSE06": 4.24}}}, "changes": {"from": "AlN with Y on 16.7% of the cation sites, stress-free", "the barrier to uniform reversal by the layered hexagonal structure, in meV per formula unit": {"r²SCAN+rVV10": -36.9, "r²SCAN": -36.5, "PBEsol": -32.6, "LDA": -34.8, "HSE06": -34.9, "methods_agree_on_the_sign": "yes"}, "the barrier on the lowest free path found, in meV per formula unit": {"r²SCAN+rVV10": -6.7, "r²SCAN": -7.0, "PBEsol": -5.4, "LDA": -5.3, "HSE06": -6.5, "methods_agree_on_the_sign": "yes"}, "the polarisation that reverses by the layered hexagonal structure, in μC/cm²": {"r²SCAN+rVV10": -1.1, "r²SCAN": -1.1, "PBEsol": -1.2, "LDA": -1.3, "methods_agree_on_the_sign": "yes"}}, "r²SCAN+rVV10_structure_at_the_top_by_the_layered_hexagonal_structure": {"cell_A": [[10.213, 0.0, 0.0], [0.0, 11.793, 0.0], [0.0, 0.0, 8.685]], "fractional_positions": {"Al": "0.9960 0.9975 0.9664; 0.1525 0.2518 0.9680; 0.0004 0.1626 0.2115; 0.1553 0.4194 0.2222; 0.9988 0.9957 0.4769; 0.9957 0.1615 0.7306; 0.1576 0.4197 0.7225; 0.9928 0.5015 0.9692; 0.1605 0.7522 0.9681; 0.0074 0.6680 0.2226; 0.1565 0.9158 0.2333; 0.9978 0.5065 0.4753; 0.1624 0.7507 0.4761; 0.0038 0.6649 0.7212; 0.1594 0.9132 0.7110; 0.3211 0.1699 0.2252; 0.4936 0.4209 0.2408; 0.3288 0.9964 0.4786; 0.4948 0.2553 0.4788; 0.3281 0.1671 0.7182; 0.4971 0.4240 0.7058; 0.5052 0.7451 0.9536; 0.3238 0.6688 0.2367; 0.3249 0.5063 0.4753; 0.4991 0.7416 0.4883; 0.3280 0.6722 0.7101; 0.5040 0.9104 0.7207; 0.6827 0.9946 0.9636; 0.8431 0.2544 0.9582; 0.8411 0.4162 0.2248; 0.8371 0.2567 0.4857; 0.6731 0.1731 0.7228; 0.8382 0.4188 0.7196; 0.6756 0.4985 0.9575; 0.8436 0.7480 0.9611; 0.8500 0.9119 0.2142; 0.6714 0.4935 0.4846; 0.8439 0.7454 0.4817; 0.6738 0.6631 0.7194; 0.8434 0.9103 0.7287", "Y": "0.1568 0.2493 0.4729; 0.3242 0.9924 0.9663; 0.4974 0.2571 0.9671; 0.3253 0.5106 0.9732; 0.4986 0.9098 0.2215; 0.6754 0.1795 0.2210; 0.6793 0.0003 0.4795; 0.6765 0.6568 0.2218", "N": "0.0011 0.0017 0.2208; 0.1593 0.2513 0.2108; 0.9744 0.1522 0.4765; 0.1595 0.4343 0.4720; 0.0015 0.9991 0.7230; 0.1579 0.2524 0.7330; 0.9959 0.1608 0.9659; 0.1416 0.4109 0.9733; 0.9953 0.5065 0.2223; 0.1659 0.7513 0.2312; 0.0023 0.6654 0.4763; 0.1617 0.9156 0.4746; 0.9981 0.5033 0.7224; 0.1630 0.7509 0.7138; 0.0059 0.6630 0.9677; 0.1407 0.9057 0.9717; 0.3114 0.0083 0.2383; 0.4732 0.2606 0.2395; 0.3449 0.1580 0.4826; 0.4948 0.4248 0.4780; 0.3284 0.9956 0.7094; 0.4952 0.2561 0.7094; 0.3099 0.1743 0.9636; 0.5148 0.4364 0.9710; 0.3238 0.5036 0.2386; 0.4858 0.7306 0.2241; 0.3296 0.6702 0.4805; 0.4887 0.9038 0.4888; 0.3258 0.5031 0.7086; 0.5025 0.7414 0.7184; 0.3301 0.6949 0.9659; 0.5233 0.9057 0.9533; 0.6929 0.9922 0.2076; 0.8618 0.2621 0.2190; 0.6684 0.1917 0.4884; 0.8409 0.4183 0.4801; 0.6756 0.9996 0.7324; 0.8403 0.2552 0.7256; 0.6873 0.1620 0.9546; 0.8341 0.4186 0.9645; 0.6695 0.4712 0.2315; 0.8583 0.7559 0.2171; 0.6743 0.6643 0.4884; 0.8559 0.9004 0.4798; 0.6696 0.4960 0.7125; 0.8403 0.7459 0.7259; 0.6757 0.6628 0.9543; 0.8414 0.9102 0.9615"}}, "run_times": ["one route's r²SCAN+rVV10 relaxations and elastic bands in our DFT code, with starts and steps from PET-MAD (96 atoms): 605 s on 8 vCPUs (AMD EPYC).", "a search for paths with PET-MAD, and its r²SCAN+rVV10 saddles in our DFT code, 2 runs (96 atoms): 2,885 to 5,162 s each on 16 vCPUs (AMD EPYC).", "r²SCAN+rVV10 single points in our DFT code, with a search for lower electronic states and Bader charges (96 atoms): 638 s on 8 vCPUs (AMD EPYC).", "the phases, bands and saddle relaxed again in r²SCAN, in our DFT code, with steps from PET-MAD (96 atoms): 646 s on 8 vCPUs (AMD EPYC).", "r²SCAN single points in our DFT code, with a search for lower electronic states (96 atoms): 179 s on 8 vCPUs (AMD EPYC).", "the phases, bands and saddle relaxed again in PBEsol, in our DFT code, with steps from PET-MAD (96 atoms): 384 s on 8 vCPUs (Intel Xeon).", "PBEsol single points in our DFT code, with a search for lower electronic states (96 atoms): 111 s on 8 vCPUs (Intel Xeon).", "the phases, bands and saddle relaxed again in LDA, in our DFT code, with steps from PET-MAD (96 atoms): 766 s on 8 vCPUs (Intel Xeon).", "LDA single points in our DFT code, with a search for lower electronic states (96 atoms): 43 s on 8 vCPUs (AMD EPYC).", "HSE06 single points in our DFT code, with a search for lower electronic states (96 atoms): 32 s on one H100.", "r²SCAN+rVV10 single points in our DFT code, with a search for lower electronic states and Berry phases (96 atoms): 1,125 s on 8 vCPUs (Intel Xeon).", "r²SCAN single points in our DFT code, with a search for lower electronic states and Berry phases (96 atoms): 370 s on 8 vCPUs (AMD EPYC).", "PBEsol single points in our DFT code, with a search for lower electronic states and Berry phases (96 atoms): 206 s on 8 vCPUs (Intel Xeon).", "LDA single points in our DFT code, with a search for lower electronic states and Berry phases (96 atoms): 61 s on 8 vCPUs (AMD EPYC)."]}